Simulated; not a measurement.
{"material": "Au(111) on B-ended ScB₂(11−21) (aluminium diboride structure)", "family": "metal films on borides", "design": {"metal": "Au(111)", "substrate": "ScB2(11-21):B"}, "interface": "Au(111) on B-ended ScB₂(11−21) (aluminium diboride structure)", "metal_structure": "fcc", "model": "A clean film on a clean face, at 0 K. It is strained to a common cell with at least six of its atoms to a layer, and never to a smaller one or a multiple of that, even where the two lattices match, so it usually meets the face at many different sites. The work of adhesion is the work to part them, or twice the metal's surface energy if that is less. The contact angle follows from it by the Young–Dupré equation.", "method": "r²SCAN+rVV10 with PAW at 450 eV, in the DFT code. The learned potential PET-MAD searched for the face's reconstruction and the film's placing, and DFT relaxed the lowest that it found, with the ceramic's lower half held and the film's outer layers rigid. There is no dipole correction. Each material's crystal and surface energy, and an insulator's band edges, were calculated once beforehand, and aren't among this design's timed runs.", "check_against_measurements": {"summary": "The work of adhesion was compared with published wetting, mostly read at second hand (Samsonov 1973, Passerone 2006 and 2007, and others). Nearly all is of liquid drops, whose works were divided by 0.78, the median ratio of the liquids' measured tensions to the calculated surface energies. On 18 pairs, changes were 1.21 J/m² off, against 1.36 for predicting none. All 18 were calculated to wet fully, though 13 were measured at over 90°, perhaps on oxidised faces. Each value is then twice the metal's surface energy, whatever the substrate. With one disputed pair, Cu on TiB₂, the method is no better than predicting no change. The height is unchecked. Those pairs are all on TiB₂, ZrB₂ and HfB₂, so the other borides are unchecked, as are films of Sb, Bi and compounds.", "properties": {"work of adhesion": {"bar": "missed, with an error in a change of 1.21 J/m² where at most 0.45 was allowed, and 55% of signs right where 80% were needed", "least_change_taken_as_resolved": "1.3 J/m²"}}}, "warnings": ["This face's ending names its highest atoms, or an ionic crystal's highest cation, which needn't make up its whole outer plane."], "caution": "Some of these results are doubtful; see the notes after them.", "work_of_adhesion_J_per_m2": 2.45, "work_to_part_J_per_m2": 2.99, "work_to_part_before_sides_relax_J_per_m2": 4.18, "work_to_part_by_PET_MAD_J_per_m2": 2.45, "given_back_as_sides_relax_J_per_m2": {"film": 0.76, "ceramic": 0.43}, "contact_angle_degrees": 0, "metal_surface_energy_J_per_m2": 1.22, "ceramic_surface_energy_mean_of_both_faces_J_per_m2": 3.21, "first_layer_above_highest_ceramic_atom_angstrom": 1.62, "first_layer_to_nearest_ceramic_atom": {"Au–B": {"least_angstrom": 2.14, "mean_angstrom": 2.3, "film_atoms": 11, "film_atoms_near_the_least": 10, "near_means_within_angstrom": 0.35}, "Au–Sc": {"least_angstrom": 2.8, "mean_angstrom": 2.96, "film_atoms": 11, "film_atoms_near_the_least": 9, "near_means_within_angstrom": 0.35}}, "in_the_top_angstrom_of_a_cell_of_the_bare_face": "2 B and 1 Sc", "area_angstrom2": 83.8, "film_principal_strains": [0.0557, -0.0089], "angle_as_laid_between_film_shortest_in_plane_bond_and_face_shortest_repeat_degrees": 8.0, "k_mesh": [3, 3, 1], "crystals": ["ScB₂ is indexed in P6/mmm, with a = 3.139 Å, c = 3.518 Å, as DFT relaxed it. It started from the Crystallography Open Database's entry 1510831, which PET-MAD relaxed first."], "structure_relaxed_by_PET_MAD": {"cell_angstrom": [[-6.294, 4.443, 0.0], [-6.271, -8.885, 0.0], [0.0, 0.0, 27.844]], "elements": ["B", "B", "B", "B", "B", "B", "B", "B", "Sc", "Sc", "Sc", "Sc", "B", "B", "B", "B", "B", "B", "B", "B", "Sc", "Sc", "Sc", "Sc", "B", "B", "B", "B", "B", "B", "B", "B", "Sc", "Sc", "Sc", "Sc", "B", "B", "B", "B", "B", "B", "B", "B", "Sc", "Sc", "Sc", "Sc", "B", "B", "B", "B", "B", "B", "B", "B", "Sc", "Sc", "Sc", "Sc", "B", "B", "B", "B", "B", "B", "B", "B", "Sc", "Sc", "Sc", "Sc", "Au", "Au", "Au", "Au", "Au", "Au", "Au", "Au", "Au", "Au", "Au", "Au", "Au", "Au", "Au", "Au", "Au", "Au", "Au", "Au", "Au", "Au", "Au", "Au", "Au", "Au", "Au", "Au", "Au", "Au", "Au", "Au", "Au", "Au", "Au", "Au", "Au", "Au", "Au", "Au", "Au", "Au", "Au", "Au"], "positions_angstrom": [[-4.411, -4.637, 13.27], [-5.845, -0.187, 13.276], [-1.113, -0.246, 13.27], [-9.077, -4.616, 13.22], [-6.433, -7.73, 13.23], [-8.132, -3.198, 13.27], [-3.394, -3.27, 13.218], [-4.833, 1.165, 13.292], [-6.793, -5.225, 12.742], [-8.334, -0.727, 12.785], [-3.544, -0.786, 12.675], [-5.208, 3.603, 12.731], [-5.514, -7.188, 11.858], [-7.114, -2.741, 11.903], [-2.361, -2.775, 11.912], [-3.928, 1.671, 11.889], [-4.498, -5.699, 11.861], [-6.04, -1.266, 11.91], [-1.31, -1.314, 11.904], [-9.192, -5.729, 11.882], [-9.433, -3.324, 11.188], [-4.723, -3.328, 11.179], [-6.291, 1.113, 11.239], [-1.567, 1.11, 11.206], [-9.69, -0.923, 10.51], [-4.962, -0.926, 10.509], [-6.546, 3.506, 10.502], [-8.11, -5.371, 10.507], [-11.774, -3.901, 10.497], [-7.069, -3.886, 10.515], [-8.644, 0.548, 10.509], [-3.917, 0.546, 10.506], [-5.759, -5.917, 9.764], [-7.334, -1.472, 9.783], [-2.616, -1.48, 9.772], [-4.2, 2.96, 9.77], [-10.742, -3.511, 9.064], [-6.027, -3.511, 9.064], [-7.607, 0.932, 9.064], [-2.892, 0.932, 9.064], [-9.697, -2.03, 9.064], [-4.982, -2.03, 9.064], [-6.562, 2.413, 9.064], [-8.118, -6.473, 9.064], [-8.367, -4.078, 8.363], [-3.652, -4.078, 8.363], [-5.231, 0.364, 8.363], [-6.787, -8.521, 8.363], [-7.066, -6.103, 7.606], [-8.645, -1.66, 7.606], [-3.93, -1.66, 7.606], [-5.509, 2.782, 7.606], [-6.024, -4.626, 7.607], [-7.603, -0.183, 7.607], [-2.888, -0.183, 7.607], [-10.738, -4.625, 7.607], [-4.708, -6.66, 6.86], [-6.288, -2.218, 6.86], [-1.573, -2.218, 6.86], [-3.152, 2.225, 6.86], [-9.619, -4.232, 6.289], [-4.904, -4.232, 6.289], [-6.483, 0.211, 6.289], [-1.768, 0.211, 6.289], [-8.641, -2.847, 6.289], [-3.926, -2.847, 6.289], [-5.505, 1.596, 6.289], [-7.061, -7.289, 6.289], [-7.28, -4.845, 5.5], [-8.86, -0.402, 5.5], [-4.145, -0.402, 5.5], [-5.724, 4.04, 5.5], [-9.332, 1.2, 15.353], [-12.987, 4.629, 15.25], [-10.114, 3.944, 15.492], [-11.655, -0.74, 15.249], [-8.027, -2.221, 15.258], [-11.822, 1.866, 13.841], [-14.747, -2.923, 14.058], [-10.479, -2.84, 13.83], [-14.774, -0.49, 15.305], [-13.544, -5.581, 15.26], [-17.221, -2.154, 15.217], [-10.719, 2.277, 17.645], [-7.766, 1.576, 17.622], [-11.267, 5.222, 17.702], [-12.988, 0.338, 17.519], [-10.049, -0.526, 17.614], [-13.506, 3.146, 17.688], [-15.252, -1.715, 17.656], [-12.361, -2.432, 17.476], [-15.869, 1.13, 17.541], [-14.596, -4.444, 17.648], [-11.78, -5.22, 17.552], [-11.842, 3.587, 19.977], [-8.983, 2.779, 19.977], [-6.124, 1.972, 19.977], [-14.124, 1.568, 19.977], [-11.265, 0.76, 19.977], [-8.406, -0.048, 19.977], [-16.407, -0.452, 19.977], [-13.548, -1.259, 19.977], [-10.689, -2.067, 19.977], [-15.83, -3.279, 19.977], [-12.972, -4.086, 19.977], [-9.552, 1.164, 22.344], [-12.987, 4.799, 22.344], [-10.128, 3.991, 22.344], [-11.834, -0.855, 22.344], [-8.975, -1.663, 22.344], [-12.411, 1.972, 22.344], [-14.117, -2.875, 22.344], [-11.258, -3.682, 22.344], [-14.693, -0.048, 22.344], [-13.54, -5.702, 22.344], [-16.976, -2.067, 22.344]]}, "structure_relaxed_by_DFT": {"cell_angstrom": [[-6.294, 4.443, 0.0], [-6.271, -8.885, 0.0], [0.0, 0.0, 27.844]], "elements": ["B", "B", "B", "B", "B", "B", "B", "B", "Sc", "Sc", "Sc", "Sc", "B", "B", "B", "B", "B", "B", "B", "B", "Sc", "Sc", "Sc", "Sc", "B", "B", "B", "B", "B", "B", "B", "B", "Sc", "Sc", "Sc", "Sc", "B", "B", "B", "B", "B", "B", "B", "B", "Sc", "Sc", "Sc", "Sc", "B", "B", "B", "B", "B", "B", "B", "B", "Sc", "Sc", "Sc", "Sc", "B", "B", "B", "B", "B", "B", "B", "B", "Sc", "Sc", "Sc", "Sc", "Au", "Au", "Au", "Au", "Au", "Au", "Au", "Au", "Au", "Au", "Au", "Au", "Au", "Au", "Au", "Au", "Au", "Au", "Au", "Au", "Au", "Au", "Au", "Au", "Au", "Au", "Au", "Au", "Au", "Au", "Au", "Au", "Au", "Au", "Au", "Au", "Au", "Au", "Au", "Au", "Au", "Au", "Au", "Au"], "positions_angstrom": [[-4.423, -4.635, 13.258], [-5.84, -0.188, 13.237], [-1.108, -0.242, 13.255], [-9.084, -4.588, 13.238], [-6.436, -7.726, 13.234], [-8.136, -3.178, 13.266], [-3.4, -3.275, 13.206], [-4.85, 1.158, 13.269], [-6.8, -5.221, 12.744], [-8.334, -0.715, 12.796], [-3.542, -0.802, 12.684], [-5.213, 3.6, 12.76], [-5.533, -7.179, 11.845], [-7.131, -2.726, 11.888], [-2.38, -2.769, 11.892], [-3.938, 1.683, 11.874], [-4.507, -5.683, 11.846], [-6.058, -1.246, 11.875], [-1.323, -1.303, 11.887], [-9.204, -5.705, 11.872], [-9.449, -3.316, 11.185], [-4.729, -3.322, 11.165], [-6.302, 1.124, 11.224], [-1.57, 1.105, 11.194], [-9.692, -0.914, 10.496], [-4.97, -0.919, 10.494], [-6.546, 3.505, 10.493], [-8.115, -5.361, 10.506], [-11.778, -3.903, 10.494], [-7.078, -3.882, 10.51], [-8.648, 0.548, 10.497], [-3.923, 0.551, 10.496], [-5.763, -5.913, 9.758], [-7.338, -1.474, 9.776], [-2.62, -1.48, 9.776], [-4.2, 2.966, 9.769], [-10.742, -3.511, 9.064], [-6.027, -3.511, 9.064], [-7.607, 0.932, 9.064], [-2.892, 0.932, 9.064], [-9.697, -2.03, 9.064], [-4.982, -2.03, 9.064], [-6.562, 2.413, 9.064], [-8.118, -6.473, 9.064], [-8.367, -4.078, 8.363], [-3.652, -4.078, 8.363], [-5.231, 0.364, 8.363], [-6.787, -8.521, 8.363], [-7.066, -6.103, 7.606], [-8.645, -1.66, 7.606], [-3.93, -1.66, 7.606], [-5.509, 2.782, 7.606], [-6.024, -4.626, 7.607], [-7.603, -0.183, 7.607], [-2.888, -0.183, 7.607], [-10.738, -4.625, 7.607], [-4.708, -6.66, 6.86], [-6.288, -2.218, 6.86], [-1.573, -2.218, 6.86], [-3.152, 2.225, 6.86], [-9.619, -4.232, 6.289], [-4.904, -4.232, 6.289], [-6.483, 0.211, 6.289], [-1.768, 0.211, 6.289], [-8.641, -2.847, 6.289], [-3.926, -2.847, 6.289], [-5.505, 1.596, 6.289], [-7.061, -7.289, 6.289], [-7.28, -4.845, 5.5], [-8.86, -0.402, 5.5], [-4.145, -0.402, 5.5], [-5.724, 4.04, 5.5], [-9.285, 1.156, 15.304], [-12.929, 4.548, 15.218], [-10.033, 3.878, 15.466], [-11.63, -0.73, 15.238], [-8.151, -2.215, 15.261], [-11.888, 1.853, 13.806], [-14.823, -2.934, 13.971], [-10.51, -2.828, 13.809], [-14.701, -0.546, 15.278], [-13.484, -5.622, 15.191], [-17.188, -2.219, 15.206], [-10.72, 2.204, 17.54], [-7.732, 1.56, 17.546], [-11.245, 5.16, 17.611], [-12.99, 0.313, 17.452], [-9.973, -0.578, 17.51], [-13.455, 3.131, 17.612], [-15.242, -1.792, 17.573], [-12.349, -2.452, 17.402], [-15.882, 1.068, 17.456], [-14.533, -4.484, 17.559], [-11.752, -5.255, 17.478], [-11.847, 3.574, 19.828], [-8.988, 2.766, 19.828], [-6.129, 1.958, 19.828], [-14.129, 1.554, 19.828], [-11.27, 0.747, 19.828], [-8.411, -0.061, 19.828], [-16.412, -0.465, 19.828], [-13.553, -1.273, 19.828], [-10.694, -2.08, 19.828], [-15.835, -3.292, 19.828], [-12.976, -4.1, 19.828], [-9.556, 1.151, 22.195], [-12.992, 4.785, 22.195], [-10.133, 3.978, 22.195], [-11.839, -0.869, 22.195], [-8.98, -1.676, 22.195], [-12.416, 1.958, 22.195], [-14.122, -2.888, 22.195], [-11.263, -3.696, 22.195], [-14.698, -0.061, 22.195], [-13.545, -5.715, 22.195], [-16.98, -2.08, 22.195]]}, "work_of_adhesion_is_capped": "The calculated work to part is larger than the metal's own work of cohesion, so the work of adhesion is the latter. The work to part is the interface's, and a margin of under about 0.1 J/m² doesn't settle which would break first.", "notes_on_the_results": {"warnings": ["The first layer's atoms have moved sideways against one another by 0.5 Å in rms, so that layer has turned or rearranged under the rest of the film, and the results are for that structure. In PET-MAD this placing takes 2.45 J/m² to part, against a median of 2.40 for all 16.", "The first layer has been pulled out of shape. For 3 of its 11 Au, the nearest atom of the film's other layers is 3.80 to 3.93 Å away, against 2.90 Å as it was laid. Parting the film just behind that layer wasn't calculated.", "In every placing that PET-MAD tried, some atom left its layer, so this interface is not abrupt."]}, "run_times": ["search of a film's placings with PET-MAD (116 atoms): 102 s on 16 vCPUs (AMD EPYC).", "r²SCAN+rVV10 relaxation of a slab, 5 runs (44 to 116 atoms): 44 to 640 s each on 16 vCPUs (AMD EPYC)."]}